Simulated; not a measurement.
{"formula": "C20H19Br", "space_group": "Pc", "property": "spin–orbit splittings at the band edges", "method": {"name": "r²SCAN with spin–orbit coupling", "program": "dft", "known_error": "In our tests on 11 semiconductors with no atom heavier than tellurium, r²SCAN's split-off energies were typically 5% under the measured ones (in Carrier and Wei, arXiv:cond-mat/0403409), while its gaps are usually too narrow, and its spin splittings have had only one test against measurement (Sakano et al., arXiv:1205.3005)."}, "notes": ["The bands, and so the gap, were made self-consistent with spin–orbit coupling, with no atom moved.", "Coordinates of k are in the reciprocal axes of the conventional cell.", "The remaining notes are on the crystal's structure and ground state.", "In a crystal of molecules, the gap in r²SCAN+rVV10 was typically 35 to 45% narrower than by G₀W₀ in our tests."], "structure": {"cell": {"a": 5.882, "b": 15.719, "c": 9.314, "beta": 120.54}, "sites": [["C", "2a", 0, 0.0184, 0], ["C", "2a", -0.0049, 0.2654, 0.4173], ["C", "2a", 0.1017, 0.0976, 0.9531], ["C", "2a", 0.1904, 0.1325, 0.5705], ["C", "2a", 0.2082, 0.0475, 0.5867], ["C", "2a", 0.3156, 0.4384, 0.6739], ["C", "2a", 0.3417, 0.3865, 0.8021], ["C", "2a", 0.4754, 0.4276, 0.6056], ["C", "2a", 0.4873, 0.2133, 0.3196], ["C", "2a", 0.5257, 0.3209, 0.8594], ["C", "2a", 0.5267, 0.2912, 0.2647], ["C", "2a", 0.6584, 0.362, 0.6644], ["C", "2a", 0.6862, 0.3061, 0.7902], ["C", "2a", 0.6991, 0.1607, 0.4201], ["C", "2a", 0.7711, 0.1425, 0.0227], ["C", "2a", 0.7827, 0.3177, 0.3161], ["C", "2a", 0.872, 0.236, 0.8344], ["C", "2a", 0.8935, 0.0572, 0.1066], ["C", "2a", 0.9105, 0.1673, 0.9303], ["C", "2a", 0.9577, 0.1849, 0.4675], ["H", "2a", 0.0579, 0.0676, 0.2337], ["H", "2a", 0.1216, 0.0886, 0.8437], ["H", "2a", 0.1943, 0.2864, 0.458], ["H", "2a", 0.2177, 0.3961, 0.8558], ["H", "2a", 0.2985, 0.1132, 0.0584], ["H", "2a", 0.2894, 0.1939, 0.2855], ["H", "2a", 0.3735, 0.1682, 0.6394], ["H", "2a", 0.4033, 0.0217, 0.6735], ["H", "2a", 0.3596, 0.3315, 0.186], ["H", "2a", 0.4553, 0.4684, 0.5061], ["H", "2a", 0.5411, 0.2814, 0.9589], ["H", "2a", 0.5591, 0.1359, 0.9338], ["H", "2a", 0.6635, 0.1021, 0.4666], ["H", "2a", 0.7532, 0.0153, 0.1158], ["H", "2a", 0.7794, 0.3524, 0.6086], ["H", "2a", 0.7906, 0.1902, 0.1137], ["H", "2a", 0.8173, 0.3794, 0.2783], ["H", "2a", 0.8338, 0.0083, 0.3865], ["H", "2a", 0.9873, 0.2387, 0.7729], ["Br", "2a", 0.0464, 0.477, 0.0841]], "relaxed_in": "r²SCAN+rVV10", "starting_structure": "a measured one from the Crystallography Open Database"}, "values": {"r²SCAN_gap_without_the_coupling_eV": 3.11, "r²SCAN_gap_with_the_coupling_eV": 3.11, "valence_top_at": "near k = (0, 0, 0.42)", "conduction_bottom_at": "Γ", "valence_spin_splitting_meV": 5, "conduction_spin_splitting_meV": 0, "conduction_spin_splitting_coefficient_α_eV_Å": "under 0.05"}, "ground_state": {"method": "r²SCAN+rVV10", "program": "dft", "energy_above_hull_meV_per_atom": 152, "magnetic_order": "none"}, "notes_on_the_results": {"notes": ["Without the coupling, neither edge is a threefold level that lies clear of the other bands, so no split-off energy is given.", "Spins at the valence edge: the band's two branches lie 4.8 meV apart. The edge lies 0.065 Å⁻¹ from the zone-boundary point k = (0, 0, 0.5), where time reversal makes them meet, and 6.1 meV higher than the band there. That is more than the splitting, so the edge has been moved by something else, and no linear coefficient describes it. Close to that point the band's branches part by 2αk, with α of 0.16 eV Å along [1 0 1] and next to nothing across it, which doesn't count as the edge's.", "Spins at the conduction edge: the band's two branches lie within 1 meV of each other. Near Γ they have no splitting that is linear in k, or one with a coefficient under 0.05 eV Å. The fit gives about 0.006, which is too small to be resolved here.", "The remaining notes are on the crystal's structure and ground state.", "Its volume ends 6% smaller than in the measured structure from which it began. The calculation leaves out thermal and zero-point expansion."]}, "run_times": {"this_property": ["r²SCAN single point, 2 runs (80 atoms): 11 s (12 k-points) and 62 s (56 k-points) on 16 vCPUs.", "r²SCAN single point with band energies, 3 runs (80 atoms, 12 k-points): from 18 s (bands at 10 k-points) to 60 s (bands at 46 k-points) on 16 vCPUs, summing to 2.0 min.", "r²SCAN+SOC single point with band energies (80 atoms, 12 k-points, with a search for the band edges over many further k-points): 2.9 min on 16 vCPUs (AMD EPYC).", "Together these used 99 vCPU-minutes."]}}